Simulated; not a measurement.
{"film": "amorphous In–Ga–Zn oxide (In:Ga:Zn = 1:3:2)", "defect": "one added H", "method": "Plane-wave PAW DFT in VASP 6.6.1, with the potentials In_d, Ga_d_GW, Zn, O and H, at 450 eV, in a periodic amorphous cell of about 72 metal atoms, made self-consistent at the one k-point (¼, ¼, ¼). Each run begins with a rough one in PBEsol, which in a charged cell gives a BRMIX warning, as it starts from neutral atoms. Every run is a single point at a structure that r²SCAN relaxed in our DFT code, in a cell that a learned potential had quenched. A defect's structure is a minimum from a search about one site. It needn't be the lowest there, nor its charge the stable one. The cell has one defect for about 100 O, and a uniform background cancels any charge. Its O are matched to the perfect film's by the least movement, which also names any vacant site, and a distance from the defect is from the nearest of that site and its H. r²SCAN and LAK are meta-GGAs, and HSE06 is a screened hybrid. A quadrupole coupling, as NMR sees it, is C_Q = eQV_zz/h, where V_zz is the largest principal value in size of the electric field gradient at the nucleus, with the atoms at rest and no spin. η is that tensor's asymmetry, from 0 to 1, and near 1 the sign of C_Q means little. Q is 2.85783 for ²H, −25.58 for ¹⁷O, 772 for ¹¹⁵In, 107 for ⁷¹Ga and 122 for ⁶⁷Zn, in mb (Pyykkö, Mol. Phys. 116, 1328, 2018), the last good to 8%. The cores are frozen, so their polarisation is left out. The atoms described are any H, any hydroxyl's O, the nearest metal to any H on metal and, where electrons are trapped, the nearby metal or pair of metals whose spheres gain most s electrons in r²SCAN. Beside an H, those must also match the metals that hold the electrons in our DFT code. If that leaves no O or no metal, the most changed one is added, which is that within 4 Å whose 1s level the defect moves most, up or down. In, Ga and Zn count as bonded to O within 2.65, 2.35 and 2.5 Å, and to H within 2.45, 2.2 and 2.25, and H to O within 1.3.", "film's_making": "The film is modelled by 8 cubic, periodic and stoichiometric cells of 168 atoms, with no surface and no hydrogen of their own. A learned potential cooled each from a melt, at 10 K/ps from 1,900 to 700 K, at no pressure. r²SCAN relaxed the cells to zero pressure, though a cube keeps a shear stress of about 1 GPa, and aged them: it put a vacancy (neutral, and +2) or a proton at each O, or a hydride beside each metal atom, relaxed, undid that and relaxed again, and kept any form that was over 0.04 eV lower with no O–O or metal–metal bond. A wider search can still find lower ones. A sputtered or ALD film isn't made so, and its structure may differ.", "known_errors": "Against PySCF's r²SCAN with all electrons in 11 small molecules, the gradients at In, Ga and Zn were on average 10 to 12% too small with the usual potentials, and 2 to 4% with semicore ones, which free the next s and p shells. With either they were about 4% too small at O, and 3% too large at H. In four cells of amorphous InGaZnO₄, semicore potentials raised In's by 10%, Ga's by 9% and Zn's by 4%. No value here is corrected for that. In five defects' cells with the usual potentials, a cutoff of 600 eV or four k-points moved an element's in r²SCAN by under 1% on average. No larger cell was tried, and no second code has repeated a film.", "lab_check": "Against seven measured couplings of Zn, Ga and O in crystalline oxides and hydroxides, r²SCAN's median miss was 20%, which misses our bar of 15%, LAK's 20% and HSE06's 18%. r²SCAN's were 20 to 26% too small at three Ga, 43% at the one Zn, and up to 17% too large at three O. With semicore potentials, which we tried afterwards, its median miss was 18%. We found none at In or H, or in a film.", "series": "Quadrupole couplings: added H atoms in amorphous In–Ga–Zn oxide (In:Ga:Zn = 1:3:2)", "cell": {"name": "cell 4, site 145", "atoms_with_no_defect": "In12 Ga36 Zn24 O96", "side_Å": 12.92, "film's_density_g/cm³": 5.48}, "charge": "+1", "hydrogen_is": "a hydroxyl", "atoms_within_4_Å_of_the_defect_or_described_below,_by_their_numbers_in_this_cell,_xyz_in_Å": "H 168: 0.00 0.00 0.00; O 113: -0.23 -0.92 0.31; O 125: 0.17 1.51 -0.68; Ga 24: 0.41 -2.11 -1.03; Ga 16: 0.63 2.19 1.01; Ga 35: -1.93 -0.96 1.26; O 128: -0.01 1.18 2.38; Ga 20: -1.47 1.74 -1.51; O 145: 2.74 0.07 -0.43; O 86: -2.38 0.15 -1.78; O 106: -2.69 0.72 1.19; O 123: 1.63 -1.59 -2.29; In 1: 2.25 1.79 -1.50; O 122: 2.44 2.26 0.86; Ga 37: 0.23 -0.28 3.44; O 117: -0.95 -2.64 -2.04; Zn 65: 0.49 -3.01 1.74; O 77: 1.19 -3.36 0.05; O 98: 1.29 -1.67 2.89; O 150: -1.44 -1.03 3.13; O 89: -2.25 -2.71 0.77; O 144: -0.56 3.55 1.29; In 11: -1.94 2.19 2.58", "nuclei": [{"nucleus": "²H of atom 168", "is": "a hydroxyl's H", "neighbours_(and_how_many_O_each_metal_has)": "nearest O at 0.993 and 1.66 Å; its O has Ga at 1.91 Å (4 O), Ga at 1.95 Å (4 O)", "C_Q_MHz": {"r²SCAN": 0.207, "LAK": 0.205, "HSE06": 0.207}, "η": {"r²SCAN": 0.11, "LAK": 0.11, "HSE06": 0.11}}, {"nucleus": "¹⁷O of atom 113", "is": "a hydroxyl's O", "neighbours_(and_how_many_O_each_metal_has)": "Ga at 1.91 Å (4 O), Ga at 1.95 Å (4 O); H at 0.993 Å", "from_the_defect_Å": 0.99, "in_the_perfect_film": "Ga at 1.85 Å (4 O), Ga at 1.85 Å (4 O), Zn at 2.06 Å (4 O)", "moved_from_there_Å": 0.37, "in_the_perfect_film_in_r²SCAN": {"C_Q_MHz": -4.42, "η": 0.63}, "C_Q_MHz": {"r²SCAN": 6.56, "LAK": 6.4, "HSE06": 6.69}, "η": {"r²SCAN": 0.35, "LAK": 0.44, "HSE06": 0.34}}, {"nucleus": "⁶⁷Zn of atom 65", "is": "the most changed metal within 4 Å", "neighbours": "O at 1.86, 1.93 and 1.95 Å; nearest metal Ga at 2.91 Å", "from_the_defect_Å": 3.51, "in_the_perfect_film": "O at 1.91, 1.98, 1.99 and 2.06 Å; nearest metal Ga at 2.71 Å", "moved_from_there_Å": 0.25, "in_the_perfect_film_in_r²SCAN": {"C_Q_MHz": 21.9, "η": 0.78}, "C_Q_MHz": {"r²SCAN": 50.0, "LAK": 50.9, "HSE06": 50.3}, "η": {"r²SCAN": 0.39, "LAK": 0.38, "HSE06": 0.42}}], "other_atoms_within_4_Å": {"columns": "the atom (and its neighbours), its distance from the defect in Å, C_Q in MHz in the perfect film in r²SCAN, the same here in r²SCAN, LAK and HSE06, and η here in r²SCAN", "rows": ["O 125 (InGa2) 1.66 5.61 3.80 3.62 3.95 0.98", "Ga 24 (4 O) 2.39 19.9 -17.6 -17.6 -18.3 0.87", "Ga 16 (4 O) 2.49 19.4 -17.4 -17.5 -18.3 0.72", "Ga 35 (4 O) 2.50 -20.0 -27.7 -27.9 -29.1 0.35", "O 128 (InGa2) 2.66 5.37 5.42 5.11 5.60 0.59", "Ga 20 (4 O) 2.73 21.8 18.4 18.3 19.0 0.36", "O 145 (In2Ga) 2.78 4.44 4.03 3.76 4.17 0.21", "O 86 (In2Ga) 2.97 5.01 5.03 4.69 5.29 0.47", "O 106 (In2Ga) 3.03 5.66 5.69 5.32 5.95 0.83", "O 123 (InGa2) 3.23 5.91 5.77 5.40 5.98 0.50", "In 1 (6 O) 3.24 -271 -297 -296 -315 0.60", "O 122 (InGa2Zn) 3.43 -3.00 -3.33 -3.16 -3.46 0.90", "Ga 37 (4 O) 3.46 16.2 15.1 15.0 15.5 0.14", "O 117 (In2Ga) 3.47 4.39 4.13 3.81 4.33 0.39", "O 77 (GaZn2) 3.56 4.42 5.17 4.74 5.40 0.05", "O 98 (Ga2Zn) 3.58 4.69 5.38 4.99 5.57 0.18", "O 150 (Ga2Zn) 3.60 3.69 4.10 3.92 4.23 0.64", "O 89 (InGaZn) 3.60 5.84 -5.46 -5.22 -5.65 0.82", "O 144 (InGa2) 3.82 5.14 5.07 4.66 5.32 0.33", "In 11 (6 O) 3.90 -240 -259 -255 -274 0.73"]}, "run_times": ["r²SCAN ground state, with core levels and field gradients, in VASP, 2 runs (168 to 169 atoms): 518 to 820 s each on 16 vCPUs (Intel Xeon).", "LAK ground state, with core levels and field gradients, in VASP (169 atoms): 1,030 s on 16 vCPUs (AMD EPYC).", "HSE06 ground state, with core levels and field gradients, in VASP (169 atoms): 4,416 s on 16 vCPUs (AMD EPYC)."]}